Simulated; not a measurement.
{"formula": "InGeO3", "space_group": "P-31m", "property": "point defect", "of": {"defect": "Cl on O's site"}, "method": {"name": "DD-RSH-CAM supercell at one k-point, with the atoms held where r²SCAN left them after a search in PBEsol, and corrected for its size", "program": "VASP 6.6.1, with our DFT code for the band gap and the permittivities, and pydefect 0.10.1 for the correction", "known_error": "Seventeen donors' levels were 0.19 eV from measured ones on average, but the six deeper than 0.1 eV were 0.4 off and the worst 1.7."}, "notes": ["Charges from +1 to −1 were calculated, in a supercell of 80 atoms whose images lie 10.6 Å apart. There, at one mean-value k-point, away from Γ, VASP relaxed eleven defect structures with PBEsol, and then, with r²SCAN, the best at each charge that the defect held. A relaxation stops, often at its first step in the second functional, once it is predicted to gain under 4 meV more in the first or 8 meV in the second, and that gain is counted. One that runs out of steps may have up to 50 meV left. The size correction (after Kumagai and Oba) uses a static permittivity of 7.9 to 10.6 by axis.", "VASP then ran DD-RSH-CAM on four of the defect's structures and on the perfect cell, with the atoms held. Those are the states that were stable in r²SCAN or might become so, and the hybrid hasn't tested any other charge. The valence-band top is the perfect cell's highest level, moved by r²SCAN's step from its k-point to the true top, and the gap of 4.1 eV is DD-RSH-CAM's by our DFT code. DD-RSH-CAM's share of exact exchange falls from 100% at short range to 26% at long range, which is the inverse of the crystal's electronic permittivity, and is half way between at 0.4 Å.", "Only the nearest neighbours are listed, so longer bonds may be left out.", "The remaining notes are on the crystal's structure and ground state.", "The gap of an oxide of Zn, Cd, In or tetravalent Sn in r²SCAN is often half the real one."], "caution": "Some of these results are doubtful; see the notes after them.", "values": {"host_band_gap_eV": 4.09, "stable_charges": [1, 0], "transition_levels": [{"charges": "+1/0", "above_valence_band_eV": 4.04, "below_conduction_band_eV": 0.05, "kind": "shallow donor"}]}, "structure": {"cell": {"a": 5.316, "c": 5.959}, "sites": [["In", "2c", "1/3", "2/3", 0], ["Ge", "2e", 0, 0, 0.2967], ["O", "6k", 0.317, 0, 0.1973]], "relaxed_in": "r²SCAN", "starting_structure": "a calculated one from the Alexandria database"}, "ground_state": {"method": "r²SCAN", "program": "our DFT code", "energy_above_hull_meV_per_atom": 82, "magnetic_order": "none"}, "notes_on_the_results": {"notes": ["As the Fermi level rises through the gap, the defect's charge goes from +1 to 0. (+1/0) is shallow: no deeper state of its electron was found, and a hydrogen-like model with a calculated band mass of 0.26 free-electron masses binds it by roughly 0.047 eV. No negative state was found to be stable in the gap (though the crossing (+1/−1) lies only 0.10 eV inside the conduction band).", "Counting from the valence-band top, the study from r²SCAN's energies, in HSE06's gap of 2.7 eV, has (+1/0) shallow, about 0.047 eV from the conduction-band bottom by a hydrogen-like model.", "At a charge of +1, it has 1 Ge at 2.34 Å and 2 In at 2.68 Å, where O had 1 Ge at 1.79 Å and 2 In at 2.16 Å, and lies 0.7 Å off the site.", "At a charge of 0, DD-RSH-CAM leaves a force of 0.7 eV/Å, net of any in the perfect cell, on an atom of a localised state that misses being stable by 0.34 eV, so that state might gain up to some tenths of an eV by relaxing.", "At a charge of −1 the extra electrons spread widely from each of the search's usual starting structures that settled in PBEsol, whose conduction band lies too low. So four distorted starting structures were relaxed again at a k-point where that band lies 0.94 eV higher. The lowest structure that kept those electrons localised was relaxed in r²SCAN at the usual k-point, and kept them there too.", "These further numbers aren't settled. Another state at a charge of 0 isn't counted, since some of the charge is in a band. If it is counted, then by DD-RSH-CAM's own states, at +1, 0 and −1, (+1/0) lies 0.11 eV inside the conduction band. The energy of so spread an electron depends on the cell. At its one k-point, the perfect crystal's lowest empty level lies 0.71 eV above the conduction-band bottom, and the electron gains up to 0.44 eV by exchange with itself.", "A shallow level's depth isn't the hybrid's own, since the model takes its mass and permittivity from the study in r²SCAN. In our tests on nine oxides of Zn, Cd or main-group metals, DD-RSH-CAM's gap was always wider than the measured one, by 0.7 eV on average. So this gap may be too wide, and levels may lie nearer one edge or both than is given."]}, "run_times": {"this_property": ["Our DFT code, r²SCAN DFPT permittivity and Born charges with their ground state (10 atoms, 5×5×5 k-mesh, further k-points of its own for the field's response): 20 s on 16 vCPUs (AMD EPYC).", "Our DFT code, RPA@r²SCAN dielectric matrix at one q-point with its ground state (10 atoms, 3 k-points, 1,309 empty bands, 150 eV screening cutoff): 10 s on 16 vCPUs (AMD EPYC).", "Our DFT code, DD-RSH-CAM single point (10 atoms, 81 k-points): 30 s on 16 vCPUs (AMD EPYC).", "Our DFT code, DD-RSH-CAM's screened stand-in single point with band energies (10 atoms, 81 k-points, bands at 2 k-points): 47 s on 16 vCPUs (AMD EPYC).", "Our DFT code, r²SCAN single point (10 atoms, 81 k-points): 6 s on 4 vCPUs (AMD EPYC).", "Our DFT code, HSE06 single point with band energies (10 atoms, 81 k-points, bands at 2 k-points): 32 s on 16 vCPUs (AMD EPYC).", "Our DFT code, r²SCAN single point with band energies (10 atoms, 180 k-points, bands at 4 k-points): 7 s on 4 vCPUs (AMD EPYC).", "Our DFT code, r²SCAN DFPT Γ-point phonons, permittivity and Born charges with their ground state (10 atoms, 5×5×5 k-mesh, further k-points of its own for the field's response): 1.7 min on 4 vCPUs (Intel Xeon 6975P-C).", "pydefect, finite-size charge corrections, 14 runs: 2 to 3 s each on 4 vCPUs (AMD EPYC), summing to 39 s.", "Its runs, timed or not, include those on the perfect crystal, and the semilocal search for the defect's structures."]}}